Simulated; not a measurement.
{"formula": "Ba6As3O", "space_group": "Cmc2_1", "property": "orbital make-up of the electronic states", "method": {"name": "r²SCAN+rVV10, with Löwdin's projections of the states", "program": "our DFT code", "known_error": "In our tests on 61 crystals, our DFT code and VASP agreed within 0.05 eV on a centre and 1 point on a share nine times in ten, but another choice of orbitals often changes a share by 10 to 60% of itself, and typically moves a centre by 0.1 eV, or by 0.3 for an early metal's d and 0.7 for a metal's p."}, "notes": ["Our DFT code projects the states on free atoms' orbitals, made orthogonal by Löwdin's method, and our own script averages over energy, so counts and shares are approximate.", "A shell's centre is the mean energy of the middle 80% of its filled states, over all its element's atoms, and its marks are the means around their 10% and 90% points. Its count includes its share of the bonds, so a formally empty shell has one too.", "What a shell has below the lowest energy that is counted, as in the 2s bands of N, O and F, is left out, so its count can be short.", "Energies are from the Fermi level, and states are counted down to −12 eV, or −17 for Ba 5p and As 4s. A shell may have gaps between its marks, so its centre is a mean and needn't be a level. Weight in a distant band can pull a mark far out, and the centre too.", "Densities of states are of both spins, and are converged to about 5%, except beside narrow peaks and in dips. Those at the Fermi level are averaged over about 0.1 eV, so beside a steep edge they take in its tail.", "The rest of the states lies in shells that aren't named, such as most elements' outer s, or in no orbital, as between the atoms. Most metals' empty p shells aren't projected on, so their neighbours' counts and shares take in part of that weight.", "The empty d shell of Ba is projected on for the shares, and not for the counts.", "The d shell of Ba is wide enough to take in part of the neighbours' states, so its weight at the Fermi level can be too high.", "These states are calculated without spin–orbit coupling, which would split Ba 5p.", "The remaining notes are on the crystal's structure and ground state.", "r²SCAN+rVV10 can give a metal moments that are too large, or that the real one lacks, and can choose the wrong order."], "caution": "The crystal's structure or ground state is in some doubt; see the notes after the results.", "values": {"filled_shells": {"Ba 5p": {"electrons_per_atom": 5.9, "centre_eV": -14.27, "lower_mark_eV": -14.7, "upper_mark_eV": -13.8}, "As 4s": {"electrons_per_atom": 1.8, "centre_eV": -9.96, "lower_mark_eV": -11.0, "upper_mark_eV": -9.8}, "As 4p": {"electrons_per_atom": 4.8, "centre_eV": -2.01, "lower_mark_eV": -2.6, "upper_mark_eV": -1.6}, "O 2p": {"electrons_per_atom": 5.3, "centre_eV": -3.93, "lower_mark_eV": -4.0, "upper_mark_eV": -3.7}}, "states_at_the_fermi_level_per_eV_per_atom": 0.27, "mean_states_per_eV_per_atom_in_ranges_from_the_fermi_level": {"−1.5 to 0 eV": 0.11, "−0.3 to 0 eV": 0.24, "0 to 0.3 eV": 0.22, "0 to 1.5 eV": 0.75}, "shares_at_the_fermi_level_percent": {"Ba 5d": 68, "As 4p": 10, "As 4s": 2, "O 2p": 1, "the rest": 19}, "states_at_the_fermi_level_per_eV_per_atom_of_its_element": {"Ba 5d": 0.3, "As 4s": 0.019, "As 4p": 0.091, "O 2p": 0.024}}, "structure": {"cell": {"a": 12.676, "b": 15.778, "c": 7.624}, "sites": [["Ba", "4a", 0, 0.0394, 0], ["Ba", "4a", 0, 0.2118, 0.4726], ["Ba", "8b", 0.1502, 0.2598, 0.9932], ["Ba", "8b", 0.1534, 0.4836, 0.4587], ["As", "4a", 0, 0.3788, 0.7374], ["As", "8b", 0.1811, 0.1049, 0.69], ["O", "4a", 0, 0.1807, 0.1399]], "relaxed_in": "r²SCAN+rVV10", "starting_structure": "a calculated one from the Alexandria database"}, "ground_state": {"method": "r²SCAN+rVV10", "program": "our DFT code", "energy_above_hull_meV_per_atom": 73, "magnetic_order": "ferromagnetic", "kind_of_order_is_decided_in_this_method": false}, "notes_on_the_results": {"notes": ["Within 1.5 eV of the Fermi level the density of states, per eV and atom and averaged over about 0.1 eV, is highest (1.19) at +0.85 eV. Unaveraged, it is under 0.002, as in a gap or a very light band, from about −1.42 to −0.62 eV.", "The remaining notes are on the crystal's structure and ground state.", "The magnetic order is undecided, since no order with opposed spins was tried."]}, "run_times": {"this_property": ["Our DFT code, r²SCAN+rVV10 single point with density of states, 2 runs (20 atoms, 80 k-points, 441-point k-mesh for the density of states, spin-polarised): 7.4 to 8.1 min each on 16 vCPUs (AMD EPYC).", "Of these, the runs added for the analysis of the shells (methods run: r²SCAN+rVV10) used 2.0 vCPU-hours.", "Of these, the runs added for the analysis of the Fermi level (methods run: r²SCAN+rVV10) used 2.2 vCPU-hours.", "A calculation may also rest on runs that weren't added for it."]}}